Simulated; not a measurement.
{"formula": "Ag2Au3Al", "space_group": "Cmmm", "property": "orbital make-up of the electronic states", "method": {"name": "r²SCAN, with Löwdin's projections of the states", "program": "our DFT code", "known_error": "In our tests on 61 crystals, our DFT code and VASP agreed within 0.05 eV on a centre and 1 point on a share nine times in ten, but another choice of orbitals often changes a share by 10 to 60% of itself, and typically moves a centre by 0.1 eV, or by 0.3 for an early metal's d and 0.7 for a metal's p."}, "notes": ["Our DFT code projects the states on free atoms' orbitals, made orthogonal by Löwdin's method, and our own script averages over energy, so counts and shares are approximate.", "A shell's centre is the mean energy of the middle 80% of its filled states, over all its element's atoms, and its marks are the means around their 10% and 90% points. Its count includes its share of the bonds, so a formally empty shell has one too.", "Energies are from the Fermi level, and states are counted down to −12 eV, or −17 for Al 3p. A shell may have gaps between its marks, so its centre is a mean and needn't be a level. Weight in a distant band can pull a mark far out, and the centre too.", "Densities of states are of both spins, and are converged to about 5%, except beside narrow peaks and in dips. Those at the Fermi level are averaged over about 0.1 eV, so beside a steep edge they take in its tail.", "These states are calculated without spin–orbit coupling, which would split Au 5d."], "caution": "Some of these results are doubtful; see the notes after them.", "values": {"filled_shells": {"Ag 4d": {"electrons_per_atom": 9.9, "centre_eV": -4.69, "lower_mark_eV": -6.4, "upper_mark_eV": -3.3}, "Au 5d": {"electrons_per_atom": 9.7, "centre_eV": -4.95, "lower_mark_eV": -6.6, "upper_mark_eV": -3.2}, "Al 3p": {"electrons_per_atom": 2.5, "centre_eV": -4.64, "lower_mark_eV": -8.0, "upper_mark_eV": -0.7}}, "states_at_the_fermi_level_per_eV_per_atom": 0.28, "mean_states_per_eV_per_atom_in_ranges_from_the_fermi_level": {"−1.5 to 0 eV": 0.27, "−0.3 to 0 eV": 0.27, "0 to 0.3 eV": 0.27, "0 to 1.5 eV": 0.24}, "shares_at_the_fermi_level_percent": {"Al 3p": 23, "Au 5d": 14, "Ag 4d": 6, "the rest": 56}, "states_at_the_fermi_level_per_eV_per_atom_of_its_element": {"Ag 4d": 0.052, "Au 5d": 0.081, "Al 3p": 0.38}}, "structure": {"cell": {"a": 4.337, "b": 13.103, "c": 7.171}, "sites": [["Ag", "2a", 0, 0, 0], ["Ag", "2d", 0, 0, 0.5], ["Ag", "4i", 0, 0.333, 0], ["Au", "4l", 0, 0.5, 0.2553], ["Au", "8n", 0, 0.1753, 0.2779], ["Al", "4j", 0, 0.3439, 0.5]], "relaxed_in": "r²SCAN", "starting_structure": "a calculated one from the Alexandria database"}, "ground_state": {"method": "r²SCAN", "program": "our DFT code", "energy_above_hull_meV_per_atom": 19, "magnetic_order": "none"}, "notes_on_the_results": {"notes": ["Within 1.5 eV of the Fermi level the density of states, per eV and atom and averaged over about 0.1 eV, is highest (0.30) at the lower end of that range. Within 1.5 eV of the Fermi level it is lowest (0.21) at +1.25 eV.", "The rest of the states lies in shells that aren't named, such as most elements' outer s, or in no orbital, as between the atoms. At the Fermi level it is so large that the named shells are a poor description. Most metals' empty p shells aren't projected on, so their neighbours' counts and shares take in part of that weight.", "The remaining notes are on the crystal's structure and ground state.", "The crystal's relaxation began in space group C2/m with 12 atoms in the primitive cell, and ended within 0.03 Å of the higher symmetry of space group Cmmm."]}, "run_times": {"this_property": ["Our DFT code, r²SCAN single point with density of states (12 atoms, 405 k-points, 2,304-point k-mesh for the density of states): 1.7 min on 16 vCPUs (Intel Xeon)."]}}